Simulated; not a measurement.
{"property": "XPS core-level shifts at a defect", "host": "bulk 2H-MoS₂", "formula": "MoS2", "space_group": "P6_3/mmc", "defect": "O on a site of S next to a vacancy of S", "symbol": "O_S–v_S(0)", "charge": 0, "series": ["Core-level shifts of O in bulk 2H-MoS₂", "Core-level shifts of the host's atoms around a guest on a site of S next to a vacancy of S in bulk 2H-MoS₂"], "method": "Every value is calculated by DFT, and not measured, in the plane-wave PAW program VASP 6.6.1. The cell has 120 sites, on the measured lattice (Physical Review B 65, 0921051, 2002), with one mean-value k-point, a cutoff of 410 eV and the PAW files Mo_sv, O and S_GW. The start is the lowest state of this charge in an earlier search of many sites, shapes and spins, in r²SCAN and HSE06. Its relaxation is in the meta-GGA r²SCAN, as a closed shell. That state's bonds, charges and core levels are used to choose at most three atoms, within 5.5 Å of the defect. On that structure, r²SCAN, the screened hybrid HSE06 and the GGA PBEsol give each one's binding energy as the difference of two total energies (ΔSCF), without and with a whole core hole. Its electron leaves the cell, the valence electrons relax, and the atoms and the other core electrons are held. The hole has no spin, and there is no spin–orbit coupling. Such an energy holds a constant of the PAW file, so only its shift is given, from a reference in the same supercell. Our own code aligns each cell with the perfect one by its far atoms' core levels, and takes out the potential of a charged defect's images, as Kumagai and Oba's point charges (Phys. Rev. B 89, 195205) in the crystal's calculated static permittivity. Bader charges are from critic2, with the smooth valence density summed in the whole density's basins, so they can differ from all-electron ones. The warm-ups start from neutral atoms' density, which in a charged cell draws a harmless warning from VASP's mixer (BRMIX).", "definitions": "A positive shift is to a higher binding energy. It's that between two peaks of one sample, with one Fermi level, in the limit of few defects. A defect that moves the Fermi level also moves all the peaks together, which isn't counted. A charged defect's own potential is counted, with no screening by free carriers or by a nearby defect of the other sign. The initial-state part is from the Kohn–Sham core level in the ground state, and the screening part is the rest, which is negative where the electrons screen the hole better than at the reference. The final state is the one that an SCF with a closed shell reached, and there are no satellites, widths or intensities. Few atoms lie beside a dilute defect, so a shift doesn't show that its peak could be seen. A small v is a vacancy.", "lab_check": "This method missed its lab check, whose mark was a mean miss of 25%. On 36 shifts of a host's atom with one or two known bonds changed, r²SCAN's mean miss was 0.63 eV, or 56% of the measured shifts' mean size (59% in HSE06 and 52% in PBEsol). Of the 34 that were measured at 0.3 eV or more, it gave 33 the right sign and 1 almost no shift, but it gave the smaller shift of Si–H in silicon the wrong sign. All are lines of O, C, Si, Ge or As, so no metal's line was checked, and none was measured at a lone defect in a bulk crystal. They are of the same bond at a surface, at an interface or in a film, where its strain, screening and charge differ. Our shift was too large in 13 of the 14 where our defect was charged (mostly O–H), and too small in 15 of the 22 where it was neutral. On 6 shifts between two forms of a guest, mostly in heavily doped or implanted samples, r²SCAN's mean miss was 2.55 eV (89%), with every sign right. Most of that miss is from two shifts in SiO₂ between forms of opposite charge, which it made about 2.5 times too large.", "known_error": "In our tests in r²SCAN, a cell about twice as large moved 35 shifts at 16 charged defects by a mean 0.02 eV (1.5% of their mean size) and at most 0.08, and 12 shifts at 6 neutral ones by a mean 0.04 eV (6%) and at most 0.15, at a deep defect in silicon. A cutoff of 600 eV with harder PAW files for the light elements moved 20 shifts by a mean 0.01 eV (0.7%). Like atoms' core levels in the perfect cells differ by up to 0.04 eV, and mostly by under 0.01, so a shift of under 0.1 eV means little. Searching 61 defects again, with three times the random moves, found a lower state at 7 of their 183 stable charges (4%).", "notes": ["In our test on one pair of gas molecules, the frozen core of this PAW file for Mo made the Mo 3d shift 7% larger than all-electron ΔSCF's in PySCF.", "In our tests on a few gas molecules, the frozen core of this PAW file for S made S 2p shifts about 6% larger than all-electron ΔSCF's in PySCF."], "lines": [{"line": "O 1s", "atom": "O1", "which": "the defect's own O", "neighbours_in_r²SCAN": "3 Mo at 2.04 Å", "Bader_charge_in_r²SCAN_e": -1.05, "against": "the line of O_S(0) in the same crystal", "shift_eV": {"r²SCAN": 0.04, "HSE06": 0.06, "PBEsol": 0.05}, "agreement_between_methods": "The three methods agree that it's within 0.1 eV of zero. They span 0.02 eV.", "parts_in_r²SCAN_eV": {"initial_state": 0.01, "screening": 0.03}, "alignment_and_images_included_in_r²SCAN_eV": -0.09, "reference_sites_in_r²SCAN": [{"neighbours": "3 Mo at 2.06 to 2.07 Å", "Bader_charge_e": -1.03}]}, {"line": "Mo 3d", "atom": "Mo3", "which": "the Mo whose bonds the defect changes most, or one of several such, which is on or near a site of its own, 2.0 Å from the nearest part of the defect", "neighbours_in_r²SCAN": "1 O at 2.04 Å and 4 S at 2.39 to 2.40 Å", "Bader_charge_in_r²SCAN_e": 1.23, "against": "the line of Mo in the perfect crystal", "note": "With the hole the lowest empty level lies only 0.16 eV in PBEsol above the highest filled one, at this k-point. So some charge may have fallen towards that hole, or another final state may lie close by, and this shift is less sure.", "shift_eV": {"r²SCAN": 0.08, "HSE06": 0.12, "PBEsol": 0.07}, "agreement_between_methods": "The three methods don't settle the sign, as at least one is within 0.1 eV of zero. They span 0.05 eV.", "parts_in_r²SCAN_eV": {"initial_state": 0.17, "screening": -0.09}, "alignment_and_images_included_in_r²SCAN_eV": -0.15, "reference_sites_in_r²SCAN": [{"neighbours": "6 S at 2.40 Å", "Bader_charge_e": 1.26}]}, {"line": "S 2p", "atom": "S11", "which": "of the S at and around the defect, the one with the largest initial-state shift, which is on or near a site of its own, 3.1 Å from the nearest part of the defect", "neighbours_in_r²SCAN": "3 Mo at 2.40 to 2.43 Å", "Bader_charge_in_r²SCAN_e": -0.61, "against": "the line of S in the perfect crystal", "shift_eV": {"r²SCAN": 0.01, "HSE06": 0.02, "PBEsol": 0.01}, "agreement_between_methods": "The three methods agree that it's within 0.1 eV of zero. They span 0.01 eV.", "parts_in_r²SCAN_eV": {"initial_state": 0.06, "screening": -0.05}, "alignment_and_images_included_in_r²SCAN_eV": -0.15, "reference_sites_in_r²SCAN": [{"neighbours": "3 Mo at 2.40 Å", "Bader_charge_e": -0.63}]}], "structure_in_r²SCAN": {"shape": "One O lies 0.41 Å from a 3-fold site of S, with 3 Mo at 2.04 Å. A 3-fold site of S is empty, 2.69 Å from the O.", "largest_force_eV_per_Å": 0.02, "triplet_above_the_closed_shell_at_this_structure_and_k_point_eV": 0.73, "nearest_and_most_shifted_atoms": {"columns": "atom, x, y and z (Å from the defect's middle), Bader charge (e), and initial-state shift (eV; Mo 3d, O 1s and S 2p) from its own site in the perfect crystal, or for one of the defect's own atoms from its reference", "rows": ["O1 0.000 0.002 1.346 -1.05 +0.01", "Mo2 0.000 -1.690 0.205 +1.21 +0.17", "Mo3 -1.467 0.846 0.205 +1.23 +0.17", "Mo4 1.467 0.846 0.204 +1.22 +0.17", "S5 -1.535 -2.665 -1.340 -0.65 +0.04", "S6 1.535 -2.666 -1.340 -0.65 +0.04", "S7 1.543 2.659 -1.343 -0.65 +0.05", "S8 -1.542 2.660 -1.342 -0.65 +0.05", "S9 -3.084 0.006 -1.340 -0.65 +0.04", "S10 3.084 0.005 -1.340 -0.65 +0.04", "S11 1.561 2.665 1.765 -0.61 +0.06", "S12 -1.559 2.667 1.765 -0.61 +0.06", "S13 -1.529 -2.681 1.766 -0.61 +0.05", "S14 1.530 -2.683 1.766 -0.61 +0.05", "S15 3.096 0.020 1.764 -0.61 +0.05", "S16 -3.095 0.021 1.765 -0.61 +0.06"]}, "references": {"O_S(0)": "One O lies 0.50 Å from a 3-fold site of S, with 3 Mo at 2.06 to 2.07 Å."}, "primitive_cell_Å": ["3.1690 0.0000 0.0000", "-1.5845 2.7444 0.0000", "0.0000 0.0000 12.3240"], "supercell_matrix": [[4, 0, 0], [0, -1, -1], [3, 5, 0]], "nearest_image_Å": 12.7}, "run_times": ["r²SCAN relaxation in VASP, with core levels and a triplet's single point, 2 runs (119 to 120 atoms): 578 to 779 s each on 16 vCPUs (AMD EPYC, Intel Xeon).", "r²SCAN relaxation of the perfect cell in VASP, with core levels (120 atoms): 295 s on 16 vCPUs (AMD EPYC).", "r²SCAN single point in VASP, and its Bader charges in critic2, 3 runs (119 to 120 atoms): 214 to 639 s each on 16 vCPUs (AMD EPYC).", "r²SCAN single points without a core hole and with each, in VASP, from a semilocal warm-up, 4 runs (119 to 120 atoms): 505 to 836 s each on 16 vCPUs (AMD EPYC, Intel Xeon).", "HSE06 single point without a core hole, in VASP, from a semilocal warm-up, 3 runs (119 to 120 atoms): 1,136 to 1,788 s each on 16 vCPUs (AMD EPYC).", "HSE06 single point with a core hole, in VASP, from a semilocal warm-up, 6 runs (119 to 120 atoms): 915 to 1,817 s each on 16 vCPUs (AMD EPYC, Intel Xeon).", "PBEsol single points without a core hole and with each, in VASP, from a semilocal warm-up, 4 runs (119 to 120 atoms): 191 to 425 s each on 16 vCPUs (AMD EPYC, Intel Xeon).", "PBEsol single point without a core hole, in VASP, from a semilocal warm-up (120 atoms): 118 s on 16 vCPUs (AMD EPYC)."]}